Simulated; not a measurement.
{"series": "HfO2 with n Mg on cation sites and n anion vacancies, in a cell of 32 formula units, as a (001) film at +2% strain", "what_changes": "the number n", "about": "These values are gathered from the members' own records, and the series may have further members that aren't given here. A pair of members is compared in the methods that have both. The methods disagree on it if two put it in opposite orders, each by more than any stated margin, and it's otherwise too close to tell if one is within that margin. Signs are counted likewise. A percentage is null where the mean size is within the margin. Agreement between methods doesn't show that they're right.", "quantities": [{"quantity": "the monoclinic (P2₁/c) phase's energy over that of the polar phase in the film's named orientation, in meV per formula unit", "methods_and_checks": ["DFT, from structures that the learned potential PET-MAD proposed. Each semilocal functional has its own relaxations, and any other method is a single point on those of r²SCAN+rVV10. A film is a bulk cell, strained from its own composition's stress-free polar phase. This phase takes its lowest orientation on that plane in r²SCAN+rVV10, while the polar one that it's set against isn't turned. The other methods mostly keep that orientation, which needn't be their lowest. The nearest checks against measurements follow, for r²SCAN+rVV10. The tetragonal phase's energy over the monoclinic's at 0 K, against the heats of that change in hot HfO2 and ZrO2: 28% too high on 2 values (mark 30%); the change is 98% off. This missed our marks. Whether the dopants with which one lab found a high remanent polarisation (Y, La, Sr, Ba, Nd, Sm and Er) favour polar over monoclinic HfO2, at 6.25%, more than those with a low one (Al, Ga, In, Mg, Co and Ni): 42 of 42 pairs go the right way. This met our marks. The order within either group wasn't tested. Which way HfO2's phases move with more Y, Sr, Ba, Mg or Ce, against experiment: 5 of 6 go the right way. This met our marks. The wrong one is Mg's."], "members": [{"member": "n = 0 (Hf32O64)", "r²SCAN+rVV10": -77.5, "r²SCAN": -95.2, "PBEsol": -92.9, "LDA": -82.9, "HSE06": -94.9, "RPA@r²SCAN": -79.7}, {"member": "n = 1 (Hf31MgO63)", "r²SCAN+rVV10": -77.5, "r²SCAN": -93.8, "PBEsol": -91.4, "LDA": -82.1, "HSE06": -93.2}, {"member": "n = 2 (Hf30Mg2O62)", "r²SCAN": -95.4, "PBEsol": -92.7, "LDA": -84.3, "HSE06": -94.2}]}, {"quantity": "the best-oriented polar phase's energy over that of the polar phase in the film's named orientation, in meV per formula unit", "methods_and_checks": ["DFT, from structures that the learned potential PET-MAD proposed. Each semilocal functional has its own relaxations, and any other method is a single point on those of r²SCAN+rVV10. A film is a bulk cell, strained from its own composition's stress-free polar phase. This phase takes its lowest orientation on that plane in r²SCAN+rVV10, while the polar one that it's set against isn't turned. The other methods mostly keep that orientation, which needn't be their lowest. The nearest checks against measurements follow, for r²SCAN+rVV10. The tetragonal phase's energy over the monoclinic's at 0 K, against the heats of that change in hot HfO2 and ZrO2: 28% too high on 2 values (mark 30%); the change is 98% off. This missed our marks. Whether the dopants with which one lab found a high remanent polarisation (Y, La, Sr, Ba, Nd, Sm and Er) favour polar over monoclinic HfO2, at 6.25%, more than those with a low one (Al, Ga, In, Mg, Co and Ni): 42 of 42 pairs go the right way. This met our marks. The order within either group wasn't tested. Which way HfO2's phases move with more Y, Sr, Ba, Mg or Ce, against experiment: 5 of 6 go the right way. This met our marks. The wrong one is Mg's."], "members": [{"member": "n = 0 (Hf32O64)", "r²SCAN+rVV10": -13.2, "r²SCAN": -13.3, "PBEsol": -11.8, "LDA": -11.4, "HSE06": -10.2, "RPA@r²SCAN": -13.4}, {"member": "n = 1 (Hf31MgO63)", "r²SCAN+rVV10": -15.5, "r²SCAN": -15.3, "PBEsol": -14.2, "LDA": -14.3, "HSE06": -11.5}, {"member": "n = 2 (Hf30Mg2O62)", "r²SCAN+rVV10": -15.8, "r²SCAN": -15.5, "PBEsol": -14.4, "LDA": -14.6, "HSE06": -12.1}], "agreement": {"margin": 2.0, "all methods": {"on_each_member's_sign": {"agree": 3, "disagree": 0}, "on_each_pair's_order": {"agree": 0, "disagree": 0, "too_close_to_tell": 3}}, "r²SCAN against r²SCAN+rVV10": {"on_each_member's_sign": {"agree": 3, "disagree": 0}, "on_each_pair's_order": {"agree": 1, "disagree": 0, "too_close_to_tell": 2}, "mean_difference": 0.133, "mean_absolute_difference_as_percent_of_the_mean_size": 1.3, "mean_absolute_difference_in_changes_between_members_as_percent_of_their_mean_size": null}, "PBEsol against r²SCAN+rVV10": {"on_each_member's_sign": {"agree": 3, "disagree": 0}, "on_each_pair's_order": {"agree": 2, "disagree": 0, "too_close_to_tell": 1}, "mean_difference": 1.37, "mean_absolute_difference_as_percent_of_the_mean_size": 9.2, "mean_absolute_difference_in_changes_between_members_as_percent_of_their_mean_size": null}, "LDA against r²SCAN+rVV10": {"on_each_member's_sign": {"agree": 3, "disagree": 0}, "on_each_pair's_order": {"agree": 2, "disagree": 0, "too_close_to_tell": 1}, "mean_difference": 1.4, "mean_absolute_difference_as_percent_of_the_mean_size": 9.4, "mean_absolute_difference_in_changes_between_members_as_percent_of_their_mean_size": null}, "HSE06 against r²SCAN+rVV10": {"on_each_member's_sign": {"agree": 3, "disagree": 0}, "on_each_pair's_order": {"agree": 0, "disagree": 0, "too_close_to_tell": 3}, "mean_difference": 3.57, "mean_absolute_difference_as_percent_of_the_mean_size": 24.0, "mean_absolute_difference_in_changes_between_members_as_percent_of_their_mean_size": null}}}, {"quantity": "the polar phase's gap, in eV", "methods_and_checks": ["DFT, from structures that the learned potential PET-MAD proposed. Each semilocal functional has its own relaxations, and any other method is a single point on those of r²SCAN+rVV10. A film is a bulk cell, strained from its own composition's stress-free polar phase. The gap counts a defect's level. The nearest checks against measurements follow. The HSE06 gap, against a film of Hf0.5Zr0.5O2: 6% too high on 1 value (mark 10%). This met our marks."], "members": [{"member": "n = 0 (Hf32O64)", "r²SCAN+rVV10": 4.97, "r²SCAN": 5.01, "PBEsol": 4.39, "LDA": 4.36, "HSE06": 6.14, "G₀W₀@r²SCAN": 6.44}, {"member": "n = 1 (Hf31MgO63)", "r²SCAN+rVV10": 4.16, "r²SCAN": 4.27, "PBEsol": 3.76, "LDA": 3.7, "HSE06": 5.35}, {"member": "n = 2 (Hf30Mg2O62)", "r²SCAN+rVV10": 4.27, "r²SCAN": 4.35, "PBEsol": 3.82, "LDA": 3.79, "HSE06": 5.41}], "agreement": {"margin": 0.03, "all methods": {"on_each_member's_sign": {"agree": 3, "disagree": 0}, "on_each_pair's_order": {"agree": 3, "disagree": 0}}, "r²SCAN against r²SCAN+rVV10": {"on_each_member's_sign": {"agree": 3, "disagree": 0}, "on_each_pair's_order": {"agree": 3, "disagree": 0}, "mean_difference": 0.0767, "mean_absolute_difference_as_percent_of_the_mean_size": 1.7, "mean_absolute_difference_in_changes_between_members_as_percent_of_their_mean_size": 8.6}, "PBEsol against r²SCAN+rVV10": {"on_each_member's_sign": {"agree": 3, "disagree": 0}, "on_each_pair's_order": {"agree": 3, "disagree": 0}, "mean_difference": -0.477, "mean_absolute_difference_as_percent_of_the_mean_size": 10.7, "mean_absolute_difference_in_changes_between_members_as_percent_of_their_mean_size": 22.2}, "LDA against r²SCAN+rVV10": {"on_each_member's_sign": {"agree": 3, "disagree": 0}, "on_each_pair's_order": {"agree": 3, "disagree": 0}, "mean_difference": -0.517, "mean_absolute_difference_as_percent_of_the_mean_size": 11.6, "mean_absolute_difference_in_changes_between_members_as_percent_of_their_mean_size": 18.5}, "HSE06 against r²SCAN+rVV10": {"on_each_member's_sign": {"agree": 3, "disagree": 0}, "on_each_pair's_order": {"agree": 3, "disagree": 0}, "mean_difference": 1.17, "mean_absolute_difference_as_percent_of_the_mean_size": 26.1, "mean_absolute_difference_in_changes_between_members_as_percent_of_their_mean_size": 6.2}}}, {"quantity": "the barrier to uniform reversal by the tetragonal structure, in meV per formula unit", "methods_and_checks": ["DFT, from structures that the learned potential PET-MAD proposed. Each semilocal functional has its own relaxations, and any other method is a single point on those of r²SCAN+rVV10. A film is a bulk cell, strained from its own composition's stress-free polar phase. A barrier is its top over the starting state, so it leaves out the larger climb from any lower structure on the way. Barriers have no measured values. The nearest checks against measurements follow, for r²SCAN+rVV10. The steepest slope of a uniform reversal's energy against its polarisation, on the route where it's least, against the coercive fields along c of (111) HfO2 films with Ce, Y or Zr: 7.7 times as large on 5 values (mark 50%). This missed our marks. Films switch by nuclei and moving walls."], "members": [{"member": "n = 0 (Hf32O64)", "r²SCAN+rVV10": 84.6, "r²SCAN": 82.1, "PBEsol": 81.0, "LDA": 84.7, "HSE06": 83.1, "RPA@r²SCAN": 90.3}, {"member": "n = 1 (Hf31MgO63)", "note": "No value, for a reason that its own record gives."}, {"member": "n = 2 (Hf30Mg2O62)", "r²SCAN+rVV10": 46.4, "r²SCAN": 43.7, "PBEsol": 43.4, "LDA": 47.2, "HSE06": 44.1}], "agreement": {"margin": 2.0, "all methods": {"on_each_member's_sign": {"agree": 2, "disagree": 0}, "on_each_pair's_order": {"agree": 1, "disagree": 0}}, "r²SCAN against r²SCAN+rVV10": {"on_each_member's_sign": {"agree": 2, "disagree": 0}, "on_each_pair's_order": {"agree": 1, "disagree": 0}, "mean_difference": -2.6, "mean_absolute_difference_as_percent_of_the_mean_size": 4.0, "mean_absolute_difference_in_changes_between_members_as_percent_of_their_mean_size": 0.5}, "PBEsol against r²SCAN+rVV10": {"on_each_member's_sign": {"agree": 2, "disagree": 0}, "on_each_pair's_order": {"agree": 1, "disagree": 0}, "mean_difference": -3.3, "mean_absolute_difference_as_percent_of_the_mean_size": 5.0, "mean_absolute_difference_in_changes_between_members_as_percent_of_their_mean_size": 1.6}, "LDA against r²SCAN+rVV10": {"on_each_member's_sign": {"agree": 2, "disagree": 0}, "on_each_pair's_order": {"agree": 1, "disagree": 0}, "mean_difference": 0.45, "mean_absolute_difference_as_percent_of_the_mean_size": 0.7, "mean_absolute_difference_in_changes_between_members_as_percent_of_their_mean_size": 1.8}, "HSE06 against r²SCAN+rVV10": {"on_each_member's_sign": {"agree": 2, "disagree": 0}, "on_each_pair's_order": {"agree": 1, "disagree": 0}, "mean_difference": -1.9, "mean_absolute_difference_as_percent_of_the_mean_size": 2.9, "mean_absolute_difference_in_changes_between_members_as_percent_of_their_mean_size": 2.1}}}, {"quantity": "the barrier to uniform reversal across the cation planes, in meV per formula unit", "methods_and_checks": ["DFT, from structures that the learned potential PET-MAD proposed. Each semilocal functional has its own relaxations, and any other method is a single point on those of r²SCAN+rVV10. A film is a bulk cell, strained from its own composition's stress-free polar phase. A barrier is its top over the starting state, so it leaves out the larger climb from any lower structure on the way. Barriers have no measured values. The nearest checks against measurements follow, for r²SCAN+rVV10. The steepest slope of a uniform reversal's energy against its polarisation, on the route where it's least, against the coercive fields along c of (111) HfO2 films with Ce, Y or Zr: 7.7 times as large on 5 values (mark 50%). This missed our marks. Films switch by nuclei and moving walls."], "members": [{"member": "n = 0 (Hf32O64)", "r²SCAN+rVV10": 169.7, "r²SCAN": 190.6, "PBEsol": 171.2, "LDA": 158.1, "HSE06": 208.5, "RPA@r²SCAN": 174.3}, {"member": "n = 1 (Hf31MgO63)", "r²SCAN+rVV10": 164.4, "r²SCAN": 182.3, "PBEsol": 164.6, "LDA": 153.9, "HSE06": 197.6}, {"member": "n = 2 (Hf30Mg2O62)", "note": "Its own record lists a doubt. On the route across the cation planes, in r²SCAN and PBEsol, an atom ends on another site than its own, as when it fills a vacancy. That hop is part of the route's energies and of the charge that it moves.", "r²SCAN+rVV10": 166.2, "r²SCAN": 178.1, "PBEsol": 161.2, "LDA": 155.0, "HSE06": 190.4}], "agreement": {"margin": 2.0, "all methods": {"on_each_member's_sign": {"agree": 3, "disagree": 0}, "on_each_pair's_order": {"agree": 2, "disagree": 0, "too_close_to_tell": 1}}, "r²SCAN against r²SCAN+rVV10": {"on_each_member's_sign": {"agree": 3, "disagree": 0}, "on_each_pair's_order": {"agree": 2, "disagree": 0, "too_close_to_tell": 1}, "mean_difference": 16.9, "mean_absolute_difference_as_percent_of_the_mean_size": 10.1, "mean_absolute_difference_in_changes_between_members_as_percent_of_their_mean_size": 169.8}, "PBEsol against r²SCAN+rVV10": {"on_each_member's_sign": {"agree": 3, "disagree": 0}, "on_each_pair's_order": {"agree": 2, "disagree": 0, "too_close_to_tell": 1}, "mean_difference": -1.1, "mean_absolute_difference_as_percent_of_the_mean_size": 1.3, "mean_absolute_difference_in_changes_between_members_as_percent_of_their_mean_size": 122.6}, "LDA against r²SCAN+rVV10": {"on_each_member's_sign": {"agree": 3, "disagree": 0}, "on_each_pair's_order": {"agree": 2, "disagree": 0, "too_close_to_tell": 1}, "mean_difference": -11.1, "mean_absolute_difference_as_percent_of_the_mean_size": 6.7, "mean_absolute_difference_in_changes_between_members_as_percent_of_their_mean_size": 20.8}, "HSE06 against r²SCAN+rVV10": {"on_each_member's_sign": {"agree": 3, "disagree": 0}, "on_each_pair's_order": {"agree": 2, "disagree": 0, "too_close_to_tell": 1}, "mean_difference": 32.1, "mean_absolute_difference_as_percent_of_the_mean_size": 19.2, "mean_absolute_difference_in_changes_between_members_as_percent_of_their_mean_size": 275.5}}}, {"quantity": "the barrier on the lowest free path found, in meV per formula unit", "methods_and_checks": ["DFT, from structures that the learned potential PET-MAD proposed. Each semilocal functional has its own relaxations, and any other method is a single point on those of r²SCAN+rVV10. A film is a bulk cell, strained from its own composition's stress-free polar phase. A barrier is its top over the starting state, so it leaves out the larger climb from any lower structure on the way. On a free path the rows of atoms needn't reverse in step, so its barrier depends on the cell's size. The main method is r²SCAN+rVV10. The other methods have only the saddle that is highest in the main one. Barriers have no measured values. The nearest checks against measurements follow, for r²SCAN+rVV10. The steepest slope of a uniform reversal's energy against its polarisation, on the route where it's least, against the coercive fields along c of (111) HfO2 films with Ce, Y or Zr: 7.7 times as large on 5 values (mark 50%). This missed our marks. Films switch by nuclei and moving walls."], "members": [{"member": "n = 0 (Hf32O64)", "note": "Its rows are in step at its top. Its own record lists a doubt. In PET-MAD the free path passes through a structure 68 meV per formula unit below both polar states. The barrier that is given counts from the start, and the climb out of that structure is larger. On the free path HSE06 has only a point at the r²SCAN+rVV10 top, and is much lower there. Its own top may lie elsewhere on that path and be higher.", "r²SCAN+rVV10": 30.8, "r²SCAN": 17.7, "PBEsol": 26.7, "LDA": 43.5, "HSE06": 16.4}, {"member": "n = 1 (Hf31MgO63)", "note": "Its rows are in step at its top. Its own record lists a doubt. In PET-MAD the free path passes through a structure 86 meV per formula unit below both polar states. The barrier that is given counts from the start, and the climb out of that structure is larger.", "r²SCAN+rVV10": 17.4, "r²SCAN": 12.6, "PBEsol": 16.1, "LDA": 23.7, "HSE06": 13.5}, {"member": "n = 2 (Hf30Mg2O62)", "r²SCAN+rVV10": 25.0, "r²SCAN": 21.4, "PBEsol": 21.8, "LDA": 26.1, "HSE06": 20.6}], "agreement": {"margin": 2.0, "all methods": {"on_each_member's_sign": {"agree": 3, "disagree": 0}, "on_each_pair's_order": {"agree": 2, "disagree": 1}}, "r²SCAN against r²SCAN+rVV10": {"on_each_member's_sign": {"agree": 3, "disagree": 0}, "on_each_pair's_order": {"agree": 2, "disagree": 1}, "mean_difference": -7.17, "mean_absolute_difference_as_percent_of_the_mean_size": 29.4, "mean_absolute_difference_in_changes_between_members_as_percent_of_their_mean_size": 70.9}, "PBEsol against r²SCAN+rVV10": {"on_each_member's_sign": {"agree": 3, "disagree": 0}, "on_each_pair's_order": {"agree": 3, "disagree": 0}, "mean_difference": -2.87, "mean_absolute_difference_as_percent_of_the_mean_size": 11.7, "mean_absolute_difference_in_changes_between_members_as_percent_of_their_mean_size": 20.9}, "LDA against r²SCAN+rVV10": {"on_each_member's_sign": {"agree": 3, "disagree": 0}, "on_each_pair's_order": {"agree": 3, "disagree": 0}, "mean_difference": 6.7, "mean_absolute_difference_as_percent_of_the_mean_size": 27.5, "mean_absolute_difference_in_changes_between_members_as_percent_of_their_mean_size": 86.6}, "HSE06 against r²SCAN+rVV10": {"on_each_member's_sign": {"agree": 3, "disagree": 0}, "on_each_pair's_order": {"agree": 2, "disagree": 1}, "mean_difference": -7.57, "mean_absolute_difference_as_percent_of_the_mean_size": 31.0, "mean_absolute_difference_in_changes_between_members_as_percent_of_their_mean_size": 78.4}}}, {"quantity": "the polarisation that reverses by the tetragonal structure, in μC/cm²", "methods_and_checks": ["DFT, from structures that the learned potential PET-MAD proposed. Each semilocal functional has its own relaxations, and any other method is a single point on those of r²SCAN+rVV10. A film is a bulk cell, strained from its own composition's stress-free polar phase. The nearest checks against measurements follow, for r²SCAN+rVV10. The polarisation by the tetragonal route, against spontaneous ones inferred from Y-doped HfO2 films: 12% off on 3 values (mark 20%). This met our marks. That polarisation, against √3 times the remanent one of (111) HfO2 films with Ce, Y or Zr: 2.1 times as large on 5 values (mark 20%); the changes are 46% off; 2 of 2 go the right way. This missed our marks. A remanent value counts only the part of a film that is polar and switches."], "members": [{"member": "n = 0 (Hf32O64)", "r²SCAN+rVV10": 46.4, "r²SCAN": 43.9, "PBEsol": 47.1, "LDA": 50.6}, {"member": "n = 1 (Hf31MgO63)", "r²SCAN+rVV10": 43.0, "r²SCAN": 40.4, "PBEsol": 43.6, "LDA": 47.1}, {"member": "n = 2 (Hf30Mg2O62)", "r²SCAN+rVV10": 40.7, "r²SCAN": 38.5, "PBEsol": 41.3, "LDA": 44.3}], "agreement": {"margin": 0.3, "all methods": {"on_each_member's_sign": {"agree": 3, "disagree": 0}, "on_each_pair's_order": {"agree": 3, "disagree": 0}}, "r²SCAN against r²SCAN+rVV10": {"on_each_member's_sign": {"agree": 3, "disagree": 0}, "on_each_pair's_order": {"agree": 3, "disagree": 0}, "mean_difference": -2.43, "mean_absolute_difference_as_percent_of_the_mean_size": 5.6, "mean_absolute_difference_in_changes_between_members_as_percent_of_their_mean_size": 7.0}, "PBEsol against r²SCAN+rVV10": {"on_each_member's_sign": {"agree": 3, "disagree": 0}, "on_each_pair's_order": {"agree": 3, "disagree": 0}, "mean_difference": 0.633, "mean_absolute_difference_as_percent_of_the_mean_size": 1.5, "mean_absolute_difference_in_changes_between_members_as_percent_of_their_mean_size": 1.8}, "LDA against r²SCAN+rVV10": {"on_each_member's_sign": {"agree": 3, "disagree": 0}, "on_each_pair's_order": {"agree": 3, "disagree": 0}, "mean_difference": 3.97, "mean_absolute_difference_as_percent_of_the_mean_size": 9.1, "mean_absolute_difference_in_changes_between_members_as_percent_of_their_mean_size": 10.5}}}, {"quantity": "the polarisation that reverses across the cation planes, in μC/cm²", "methods_and_checks": ["DFT, from structures that the learned potential PET-MAD proposed. Each semilocal functional has its own relaxations, and any other method is a single point on those of r²SCAN+rVV10. A film is a bulk cell, strained from its own composition's stress-free polar phase. The nearest checks against measurements follow, for r²SCAN+rVV10. The polarisation by the tetragonal route, against spontaneous ones inferred from Y-doped HfO2 films: 12% off on 3 values (mark 20%). This met our marks. That polarisation, against √3 times the remanent one of (111) HfO2 films with Ce, Y or Zr: 2.1 times as large on 5 values (mark 20%); the changes are 46% off; 2 of 2 go the right way. This missed our marks. A remanent value counts only the part of a film that is polar and switches."], "members": [{"member": "n = 0 (Hf32O64)", "r²SCAN+rVV10": 70.9, "r²SCAN": 72.8, "PBEsol": 70.3, "LDA": 68.8}, {"member": "n = 1 (Hf31MgO63)", "r²SCAN+rVV10": 69.7, "r²SCAN": 71.8, "PBEsol": 69.1, "LDA": 67.5}, {"member": "n = 2 (Hf30Mg2O62)", "note": "Its own record lists a doubt. On the route across the cation planes, in r²SCAN and PBEsol, an atom ends on another site than its own, as when it fills a vacancy. That hop is part of the route's energies and of the charge that it moves.", "r²SCAN+rVV10": 70.5, "r²SCAN": 71.8, "PBEsol": 70.0, "LDA": 69.1}], "agreement": {"margin": 0.3, "all methods": {"on_each_member's_sign": {"agree": 3, "disagree": 0}, "on_each_pair's_order": {"agree": 1, "disagree": 0, "too_close_to_tell": 2}}, "r²SCAN against r²SCAN+rVV10": {"on_each_member's_sign": {"agree": 3, "disagree": 0}, "on_each_pair's_order": {"agree": 2, "disagree": 0, "too_close_to_tell": 1}, "mean_difference": 1.77, "mean_absolute_difference_as_percent_of_the_mean_size": 2.5, "mean_absolute_difference_in_changes_between_members_as_percent_of_their_mean_size": 66.7}, "PBEsol against r²SCAN+rVV10": {"on_each_member's_sign": {"agree": 3, "disagree": 0}, "on_each_pair's_order": {"agree": 2, "disagree": 0, "too_close_to_tell": 1}, "mean_difference": -0.567, "mean_absolute_difference_as_percent_of_the_mean_size": 0.8, "mean_absolute_difference_in_changes_between_members_as_percent_of_their_mean_size": 8.3}, "LDA against r²SCAN+rVV10": {"on_each_member's_sign": {"agree": 3, "disagree": 0}, "on_each_pair's_order": {"agree": 2, "disagree": 0, "too_close_to_tell": 1}, "mean_difference": -1.9, "mean_absolute_difference_as_percent_of_the_mean_size": 2.7, "mean_absolute_difference_in_changes_between_members_as_percent_of_their_mean_size": 66.7}}}]}